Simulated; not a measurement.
{"series": "A free film of tetragonal (P4₂/nmc) HfO2 with (001) faces, at its crystal's own lattice, with 2 × (H2O taken up) on each face of the cell", "what_changes": "the thickness", "about": "These values are gathered from the members' own records, and the series may have further members that aren't given here. A pair of members is compared in the methods that have both. The methods disagree on it if two put it in opposite orders, each by more than any stated margin, and it's otherwise too close to tell if one is within that margin. Signs are counted likewise. A percentage is null where the mean size is within the margin. Agreement between methods doesn't show that they're right.", "quantities": [{"quantity": "the mean surface energy of its two faces, against free H2O at 0 K, in J/m²", "methods_and_checks": ["Single points, in VASP unless another code is named, on r²SCAN+rVV10 structures that the learned potential PET-MAD searched, at 0 K with static nuclei. One-shot HSE06 is HSE06's energy and levels on r²SCAN+rVV10's orbitals, without self-consistency. r²SCAN+rVV10's adsorption energies of water, with no vibrations, against 10 heats measured on oxides' powders: 39% off on average (our mark is 25%), and 10 are too large in size; the changes between them are 59% off (mark 50%), and 26 of 33 go the right way. This missed our marks. r²SCAN+rVV10's adsorption energies of water and ammonia, with no vibrations, against 6 from thermal desorption off single faces of TiO2 and MgO: 24% off on average (our mark is 25%), and 5 are too large in size; the changes between them are 40% off (mark 50%), and 6 of 6 go the right way. This met our marks. r²SCAN+rVV10's surface energies with water, against 7 measured on powders: 62% off on average (our mark is 25%), and 0 are too large in size; the changes between them are 92% off (mark 50%), and 13 of 17 go the right way. This missed our marks. A search with twice the effort, from another seed, found a lower form, by over 0.02 J/m², in 3 of 34 films with an ending or moved ions that keep their phase. The largest gain was 0.09 J/m², or 8% of their mean surface energy. The records give the forms so found, but a film with no such start may have missed as much."], "members": [{"member": "2 layers", "note": "A film that we count as having left this phase is 0.20 J/m² lower in r²SCAN+rVV10. Any faces with which it leaves its phase are passed over, so its faces needn't be those that it has at other thicknesses.", "r²SCAN+rVV10": -0.006, "r²SCAN": -0.024, "PBEsol": -0.123, "LDA": -0.508, "one-shot HSE06": 0.131, "HSE06": 0.126}, {"member": "4 layers", "note": "It has left its phase, as it was cut, and its middle fits the monoclinic (P2₁/c) crystal. The bare film that its change counts from is only metastable, 0.08 J/m² over one that has left the phase, in r²SCAN+rVV10."}, {"member": "6 layers", "note": "A film that we count as having left this phase is 0.49 J/m² lower in r²SCAN+rVV10. Any faces with which it leaves its phase are passed over, so its faces needn't be those that it has at other thicknesses. The bare film that its change counts from is only metastable, 0.19 J/m² over one that has left the phase, in r²SCAN+rVV10.", "r²SCAN+rVV10": 0.061, "r²SCAN": 0.0, "PBEsol": -0.068, "LDA": -0.366, "one-shot HSE06": 0.12, "HSE06": 0.115}, {"member": "8 layers", "note": "A film that we count as having left this phase is 0.74 J/m² lower in r²SCAN+rVV10. Any faces with which it leaves its phase are passed over, so its faces needn't be those that it has at other thicknesses.", "r²SCAN+rVV10": 0.195, "r²SCAN": 0.168, "PBEsol": 0.083, "LDA": -0.294, "one-shot HSE06": 0.29, "HSE06": 0.282}], "agreement": {"margin": 0.02, "all methods": {"on_each_member's_sign": {"agree": 0, "disagree": 3}, "on_each_pair's_order": {"agree": 2, "disagree": 0, "too_close_to_tell": 1}}, "r²SCAN against r²SCAN+rVV10": {"on_each_member's_sign": {"agree": 1, "disagree": 0, "too_close_to_tell": 2}, "on_each_pair's_order": {"agree": 3, "disagree": 0}, "mean_difference": -0.0353, "mean_absolute_difference_as_percent_of_the_mean_size": 40.5, "mean_absolute_difference_in_changes_between_members_as_percent_of_their_mean_size": 21.4}, "PBEsol against r²SCAN+rVV10": {"on_each_member's_sign": {"agree": 1, "disagree": 1, "too_close_to_tell": 1}, "on_each_pair's_order": {"agree": 3, "disagree": 0}, "mean_difference": -0.119, "mean_absolute_difference_as_percent_of_the_mean_size": 136.6, "mean_absolute_difference_in_changes_between_members_as_percent_of_their_mean_size": 8.5}, "LDA against r²SCAN+rVV10": {"on_each_member's_sign": {"agree": 0, "disagree": 2, "too_close_to_tell": 1}, "on_each_pair's_order": {"agree": 3, "disagree": 0}, "mean_difference": -0.473, "mean_absolute_difference_as_percent_of_the_mean_size": 541.2, "mean_absolute_difference_in_changes_between_members_as_percent_of_their_mean_size": 37.3}, "one-shot HSE06 against r²SCAN+rVV10": {"on_each_member's_sign": {"agree": 2, "disagree": 0, "too_close_to_tell": 1}, "on_each_pair's_order": {"agree": 2, "disagree": 0, "too_close_to_tell": 1}, "mean_difference": 0.097, "mean_absolute_difference_as_percent_of_the_mean_size": 111.1, "mean_absolute_difference_in_changes_between_members_as_percent_of_their_mean_size": 38.8}, "HSE06 against r²SCAN+rVV10": {"on_each_member's_sign": {"agree": 2, "disagree": 0, "too_close_to_tell": 1}, "on_each_pair's_order": {"agree": 2, "disagree": 0, "too_close_to_tell": 1}, "mean_difference": 0.091, "mean_absolute_difference_as_percent_of_the_mean_size": 104.2, "mean_absolute_difference_in_changes_between_members_as_percent_of_their_mean_size": 38.8}}}, {"quantity": "the film's energy over the compound's usual crystal, against free H2O at 0 K, in meV per cation", "methods_and_checks": ["Single points, in VASP unless another code is named, on r²SCAN+rVV10 structures that the learned potential PET-MAD searched, at 0 K with static nuclei. One-shot HSE06 is HSE06's energy and levels on r²SCAN+rVV10's orbitals, without self-consistency. r²SCAN+rVV10's adsorption energies of water, with no vibrations, against 10 heats measured on oxides' powders: 39% off on average (our mark is 25%), and 10 are too large in size; the changes between them are 59% off (mark 50%), and 26 of 33 go the right way. This missed our marks. r²SCAN+rVV10's adsorption energies of water and ammonia, with no vibrations, against 6 from thermal desorption off single faces of TiO2 and MgO: 24% off on average (our mark is 25%), and 5 are too large in size; the changes between them are 40% off (mark 50%), and 6 of 6 go the right way. This met our marks. r²SCAN+rVV10's surface energies with water, against 7 measured on powders: 62% off on average (our mark is 25%), and 0 are too large in size; the changes between them are 92% off (mark 50%), and 13 of 17 go the right way. This missed our marks. A search with twice the effort, from another seed, found a lower form, by over 0.02 J/m², in 3 of 34 films with an ending or moved ions that keep their phase. The largest gain was 0.09 J/m², or 8% of their mean surface energy. The records give the forms so found, but a film with no such start may have missed as much."], "members": [{"member": "2 layers", "note": "A film that we count as having left this phase is 0.20 J/m² lower in r²SCAN+rVV10. Any faces with which it leaves its phase are passed over, so its faces needn't be those that it has at other thicknesses.", "r²SCAN+rVV10": 123.1, "r²SCAN": 128.5, "PBEsol": 37.4, "LDA": -288.5, "one-shot HSE06": 259.5, "HSE06": 255.1}, {"member": "4 layers", "note": "It has left its phase, as it was cut, and its middle fits the monoclinic (P2₁/c) crystal. The bare film that its change counts from is only metastable, 0.08 J/m² over one that has left the phase, in r²SCAN+rVV10.", "r²SCAN+rVV10": 5.3, "r²SCAN": -5.8, "PBEsol": -38.0, "LDA": -173.7, "one-shot HSE06": 43.0, "HSE06": 40.1}, {"member": "6 layers", "note": "A film that we count as having left this phase is 0.49 J/m² lower in r²SCAN+rVV10. Any faces with which it leaves its phase are passed over, so its faces needn't be those that it has at other thicknesses. The bare film that its change counts from is only metastable, 0.19 J/m² over one that has left the phase, in r²SCAN+rVV10.", "r²SCAN+rVV10": 144.0, "r²SCAN": 147.6, "PBEsol": 116.9, "LDA": 17.8, "one-shot HSE06": 187.1, "HSE06": 185.0}, {"member": "8 layers", "note": "A film that we count as having left this phase is 0.74 J/m² lower in r²SCAN+rVV10. Any faces with which it leaves its phase are passed over, so its faces needn't be those that it has at other thicknesses.", "r²SCAN+rVV10": 166.4, "r²SCAN": 180.8, "PBEsol": 151.2, "LDA": 56.2, "one-shot HSE06": 213.0, "HSE06": 210.7}], "agreement": {"margin": 3.0, "all methods": {"on_each_member's_sign": {"agree": 2, "disagree": 2}, "on_each_pair's_order": {"agree": 3, "disagree": 3}}, "r²SCAN against r²SCAN+rVV10": {"on_each_member's_sign": {"agree": 3, "disagree": 1}, "on_each_pair's_order": {"agree": 6, "disagree": 0}, "mean_difference": 3.08, "mean_absolute_difference_as_percent_of_the_mean_size": 7.9, "mean_absolute_difference_in_changes_between_members_as_percent_of_their_mean_size": 15.5}, "PBEsol against r²SCAN+rVV10": {"on_each_member's_sign": {"agree": 3, "disagree": 1}, "on_each_pair's_order": {"agree": 6, "disagree": 0}, "mean_difference": -42.8, "mean_absolute_difference_as_percent_of_the_mean_size": 39.0, "mean_absolute_difference_in_changes_between_members_as_percent_of_their_mean_size": 45.2}, "LDA against r²SCAN+rVV10": {"on_each_member's_sign": {"agree": 2, "disagree": 2}, "on_each_pair's_order": {"agree": 5, "disagree": 1}, "mean_difference": -207.0, "mean_absolute_difference_as_percent_of_the_mean_size": 188.5, "mean_absolute_difference_in_changes_between_members_as_percent_of_their_mean_size": 189.8}, "one-shot HSE06 against r²SCAN+rVV10": {"on_each_member's_sign": {"agree": 4, "disagree": 0}, "on_each_pair's_order": {"agree": 4, "disagree": 2}, "mean_difference": 66.0, "mean_absolute_difference_as_percent_of_the_mean_size": 60.1, "mean_absolute_difference_in_changes_between_members_as_percent_of_their_mean_size": 59.4}, "HSE06 against r²SCAN+rVV10": {"on_each_member's_sign": {"agree": 4, "disagree": 0}, "on_each_pair's_order": {"agree": 4, "disagree": 2}, "mean_difference": 63.0, "mean_absolute_difference_as_percent_of_the_mean_size": 57.5, "mean_absolute_difference_in_changes_between_members_as_percent_of_their_mean_size": 58.5}}}, {"quantity": "the film's gap, in eV", "methods_and_checks": ["Single points, in VASP unless another code is named, on r²SCAN+rVV10 structures that the learned potential PET-MAD searched, at 0 K with static nuclei. One-shot HSE06 is HSE06's energy and levels on r²SCAN+rVV10's orbitals, without self-consistency. The crystals' ionisation energies in HSE06, one-shot or self-consistent, against 9 from photoemission on oxides and GaN: 7% off on average (our mark is 10%), and 3 are too large in size; the changes between them are 71% off (mark 50%), and 24 of 27 go the right way. This missed our marks. A search with twice the effort, from another seed, found a lower form, by over 0.02 J/m², in 3 of 34 films with an ending or moved ions that keep their phase. The largest gain was 0.09 J/m², or 8% of their mean surface energy. The records give the forms so found, but a film with no such start may have missed as much. With hydrogen on the faces, the levels depend on which of several nearly tied arrangements is lowest. In 33 of our first 94 watered films with several forms, those within 0.1 eV of each other differed by over 0.5 eV in the vacuum's step, and by up to 1.9 eV, or 30% of an ionisation energy. One-shot gaps are wider than self-consistent ones by 10% in TiO2, 32% in CeO2, and within 5% of them in our other compounds that had both."], "members": [{"member": "2 layers", "note": "A film that we count as having left this phase is 0.20 J/m² lower in r²SCAN+rVV10. Any faces with which it leaves its phase are passed over, so its faces needn't be those that it has at other thicknesses.", "r²SCAN+rVV10": 4.4, "one-shot HSE06": 5.31, "HSE06": 5.16}, {"member": "4 layers", "note": "It has left its phase, as it was cut, and its middle fits the monoclinic (P2₁/c) crystal. The bare film that its change counts from is only metastable, 0.08 J/m² over one that has left the phase, in r²SCAN+rVV10.", "r²SCAN+rVV10": 4.69, "one-shot HSE06": 5.9, "HSE06": 5.81}, {"member": "6 layers", "note": "A film that we count as having left this phase is 0.49 J/m² lower in r²SCAN+rVV10. Any faces with which it leaves its phase are passed over, so its faces needn't be those that it has at other thicknesses. The bare film that its change counts from is only metastable, 0.19 J/m² over one that has left the phase, in r²SCAN+rVV10.", "r²SCAN+rVV10": 5.09, "one-shot HSE06": 6.19, "HSE06": 5.92}, {"member": "8 layers", "note": "A film that we count as having left this phase is 0.74 J/m² lower in r²SCAN+rVV10. Any faces with which it leaves its phase are passed over, so its faces needn't be those that it has at other thicknesses.", "r²SCAN+rVV10": 4.78, "one-shot HSE06": 6.08, "HSE06": 5.97}], "agreement": {"margin": 0.05, "all methods": {"on_each_member's_sign": {"agree": 4, "disagree": 0}, "on_each_pair's_order": {"agree": 5, "disagree": 0, "too_close_to_tell": 1}}, "one-shot HSE06 against r²SCAN+rVV10": {"on_each_member's_sign": {"agree": 4, "disagree": 0}, "on_each_pair's_order": {"agree": 6, "disagree": 0}, "mean_difference": 1.13, "mean_absolute_difference_as_percent_of_the_mean_size": 23.8, "mean_absolute_difference_in_changes_between_members_as_percent_of_their_mean_size": 59.3}, "HSE06 against r²SCAN+rVV10": {"on_each_member's_sign": {"agree": 4, "disagree": 0}, "on_each_pair's_order": {"agree": 5, "disagree": 0, "too_close_to_tell": 1}, "mean_difference": 0.975, "mean_absolute_difference_as_percent_of_the_mean_size": 20.6, "mean_absolute_difference_in_changes_between_members_as_percent_of_their_mean_size": 73.1}}}, {"quantity": "the crystal's ionisation energy through the film's faces, as their mean, in eV", "methods_and_checks": ["Single points, in VASP unless another code is named, on r²SCAN+rVV10 structures that the learned potential PET-MAD searched, at 0 K with static nuclei. One-shot HSE06 is HSE06's energy and levels on r²SCAN+rVV10's orbitals, without self-consistency. The crystals' ionisation energies in HSE06, one-shot or self-consistent, against 9 from photoemission on oxides and GaN: 7% off on average (our mark is 10%), and 3 are too large in size; the changes between them are 71% off (mark 50%), and 24 of 27 go the right way. This missed our marks. A search with twice the effort, from another seed, found a lower form, by over 0.02 J/m², in 3 of 34 films with an ending or moved ions that keep their phase. The largest gain was 0.09 J/m², or 8% of their mean surface energy. The records give the forms so found, but a film with no such start may have missed as much. With hydrogen on the faces, the levels depend on which of several nearly tied arrangements is lowest. In 33 of our first 94 watered films with several forms, those within 0.1 eV of each other differed by over 0.5 eV in the vacuum's step, and by up to 1.9 eV, or 30% of an ionisation energy. One-shot gaps are wider than self-consistent ones by 10% in TiO2, 32% in CeO2, and within 5% of them in our other compounds that had both."], "members": [{"member": "2 layers", "note": "A film that we count as having left this phase is 0.20 J/m² lower in r²SCAN+rVV10. Any faces with which it leaves its phase are passed over, so its faces needn't be those that it has at other thicknesses.", "r²SCAN+rVV10": 5.69, "one-shot HSE06": 6.4, "HSE06": 6.38}, {"member": "4 layers", "note": "It has left its phase, as it was cut, and its middle fits the monoclinic (P2₁/c) crystal. The bare film that its change counts from is only metastable, 0.08 J/m² over one that has left the phase, in r²SCAN+rVV10."}, {"member": "6 layers", "note": "A film that we count as having left this phase is 0.49 J/m² lower in r²SCAN+rVV10. Any faces with which it leaves its phase are passed over, so its faces needn't be those that it has at other thicknesses. The bare film that its change counts from is only metastable, 0.19 J/m² over one that has left the phase, in r²SCAN+rVV10.", "r²SCAN+rVV10": 6.71, "one-shot HSE06": 7.43, "HSE06": 7.44}, {"member": "8 layers", "note": "A film that we count as having left this phase is 0.74 J/m² lower in r²SCAN+rVV10. Any faces with which it leaves its phase are passed over, so its faces needn't be those that it has at other thicknesses.", "r²SCAN+rVV10": 6.76, "one-shot HSE06": 7.47, "HSE06": 7.46}], "agreement": {"margin": 0.05, "all methods": {"on_each_member's_sign": {"agree": 3, "disagree": 0}, "on_each_pair's_order": {"agree": 2, "disagree": 0, "too_close_to_tell": 1}}, "one-shot HSE06 against r²SCAN+rVV10": {"on_each_member's_sign": {"agree": 3, "disagree": 0}, "on_each_pair's_order": {"agree": 2, "disagree": 0, "too_close_to_tell": 1}, "mean_difference": 0.713, "mean_absolute_difference_as_percent_of_the_mean_size": 11.2, "mean_absolute_difference_in_changes_between_members_as_percent_of_their_mean_size": 0.9}, "HSE06 against r²SCAN+rVV10": {"on_each_member's_sign": {"agree": 3, "disagree": 0}, "on_each_pair's_order": {"agree": 2, "disagree": 0, "too_close_to_tell": 1}, "mean_difference": 0.707, "mean_absolute_difference_as_percent_of_the_mean_size": 11.1, "mean_absolute_difference_in_changes_between_members_as_percent_of_their_mean_size": 3.7}}}, {"quantity": "the energy of the change from the bare film, against free H2O at 0 K, in eV for each (H2O taken up)", "methods_and_checks": ["Single points, in VASP unless another code is named, on r²SCAN+rVV10 structures that the learned potential PET-MAD searched, at 0 K with static nuclei. One-shot HSE06 is HSE06's energy and levels on r²SCAN+rVV10's orbitals, without self-consistency. r²SCAN+rVV10's adsorption energies of water, with no vibrations, against 10 heats measured on oxides' powders: 39% off on average (our mark is 25%), and 10 are too large in size; the changes between them are 59% off (mark 50%), and 26 of 33 go the right way. This missed our marks. r²SCAN+rVV10's adsorption energies of water and ammonia, with no vibrations, against 6 from thermal desorption off single faces of TiO2 and MgO: 24% off on average (our mark is 25%), and 5 are too large in size; the changes between them are 40% off (mark 50%), and 6 of 6 go the right way. This met our marks. r²SCAN+rVV10's surface energies with water, against 7 measured on powders: 62% off on average (our mark is 25%), and 0 are too large in size; the changes between them are 92% off (mark 50%), and 13 of 17 go the right way. This missed our marks. A search with twice the effort, from another seed, found a lower form, by over 0.02 J/m², in 3 of 34 films with an ending or moved ions that keep their phase. The largest gain was 0.09 J/m², or 8% of their mean surface energy. The records give the forms so found, but a film with no such start may have missed as much."], "members": [{"member": "2 layers", "note": "A film that we count as having left this phase is 0.20 J/m² lower in r²SCAN+rVV10. Any faces with which it leaves its phase are passed over, so its faces needn't be those that it has at other thicknesses.", "r²SCAN+rVV10": -1.3, "r²SCAN": -1.111, "PBEsol": -1.15, "LDA": -1.68, "one-shot HSE06": -0.865, "HSE06": -0.866}, {"member": "4 layers", "note": "It has left its phase, as it was cut, and its middle fits the monoclinic (P2₁/c) crystal. The bare film that its change counts from is only metastable, 0.08 J/m² over one that has left the phase, in r²SCAN+rVV10.", "r²SCAN+rVV10": -1.635, "r²SCAN": -1.473, "PBEsol": -1.479, "LDA": -1.948, "one-shot HSE06": -1.274, "HSE06": -1.275}, {"member": "6 layers", "note": "A film that we count as having left this phase is 0.49 J/m² lower in r²SCAN+rVV10. Any faces with which it leaves its phase are passed over, so its faces needn't be those that it has at other thicknesses. The bare film that its change counts from is only metastable, 0.19 J/m² over one that has left the phase, in r²SCAN+rVV10.", "r²SCAN+rVV10": -1.359, "r²SCAN": -1.178, "PBEsol": -1.199, "LDA": -1.677, "one-shot HSE06": -0.962, "HSE06": -0.963}, {"member": "8 layers", "note": "A film that we count as having left this phase is 0.74 J/m² lower in r²SCAN+rVV10. Any faces with which it leaves its phase are passed over, so its faces needn't be those that it has at other thicknesses.", "r²SCAN+rVV10": -1.255, "r²SCAN": -1.046, "PBEsol": -1.082, "LDA": -1.626, "one-shot HSE06": -0.83, "HSE06": -0.833}], "agreement": {"margin": 0.03, "all methods": {"on_each_member's_sign": {"agree": 4, "disagree": 0}, "on_each_pair's_order": {"agree": 5, "disagree": 0, "too_close_to_tell": 1}}, "r²SCAN against r²SCAN+rVV10": {"on_each_member's_sign": {"agree": 4, "disagree": 0}, "on_each_pair's_order": {"agree": 6, "disagree": 0}, "mean_difference": 0.185, "mean_absolute_difference_as_percent_of_the_mean_size": 13.4, "mean_absolute_difference_in_changes_between_members_as_percent_of_their_mean_size": 12.4}, "PBEsol against r²SCAN+rVV10": {"on_each_member's_sign": {"agree": 4, "disagree": 0}, "on_each_pair's_order": {"agree": 6, "disagree": 0}, "mean_difference": 0.16, "mean_absolute_difference_as_percent_of_the_mean_size": 11.5, "mean_absolute_difference_in_changes_between_members_as_percent_of_their_mean_size": 6.1}, "LDA against r²SCAN+rVV10": {"on_each_member's_sign": {"agree": 4, "disagree": 0}, "on_each_pair's_order": {"agree": 5, "disagree": 0, "too_close_to_tell": 1}, "mean_difference": -0.345, "mean_absolute_difference_as_percent_of_the_mean_size": 24.9, "mean_absolute_difference_in_changes_between_members_as_percent_of_their_mean_size": 21.2}, "one-shot HSE06 against r²SCAN+rVV10": {"on_each_member's_sign": {"agree": 4, "disagree": 0}, "on_each_pair's_order": {"agree": 6, "disagree": 0}, "mean_difference": 0.404, "mean_absolute_difference_as_percent_of_the_mean_size": 29.2, "mean_absolute_difference_in_changes_between_members_as_percent_of_their_mean_size": 20.9}, "HSE06 against r²SCAN+rVV10": {"on_each_member's_sign": {"agree": 4, "disagree": 0}, "on_each_pair's_order": {"agree": 6, "disagree": 0}, "mean_difference": 0.403, "mean_absolute_difference_as_percent_of_the_mean_size": 29.1, "mean_absolute_difference_in_changes_between_members_as_percent_of_their_mean_size": 20.7}}}, {"quantity": "the mean surface stress, in N/m", "methods_and_checks": ["Single points, in VASP unless another code is named, on r²SCAN+rVV10 structures that the learned potential PET-MAD searched, at 0 K with static nuclei. One-shot HSE06 is HSE06's energy and levels on r²SCAN+rVV10's orbitals, without self-consistency. It hasn't been checked against measurements. A search with twice the effort, from another seed, found a lower form, by over 0.02 J/m², in 3 of 34 films with an ending or moved ions that keep their phase. The largest gain was 0.09 J/m², or 8% of their mean surface energy. The records give the forms so found, but a film with no such start may have missed as much."], "members": [{"member": "2 layers", "note": "A film that we count as having left this phase is 0.20 J/m² lower in r²SCAN+rVV10. Any faces with which it leaves its phase are passed over, so its faces needn't be those that it has at other thicknesses.", "r²SCAN+rVV10": -1.49}, {"member": "4 layers", "note": "It has left its phase, as it was cut, and its middle fits the monoclinic (P2₁/c) crystal. The bare film that its change counts from is only metastable, 0.08 J/m² over one that has left the phase, in r²SCAN+rVV10."}, {"member": "6 layers", "note": "A film that we count as having left this phase is 0.49 J/m² lower in r²SCAN+rVV10. Any faces with which it leaves its phase are passed over, so its faces needn't be those that it has at other thicknesses. The bare film that its change counts from is only metastable, 0.19 J/m² over one that has left the phase, in r²SCAN+rVV10.", "r²SCAN+rVV10": -1.34}, {"member": "8 layers", "note": "A film that we count as having left this phase is 0.74 J/m² lower in r²SCAN+rVV10. Any faces with which it leaves its phase are passed over, so its faces needn't be those that it has at other thicknesses.", "r²SCAN+rVV10": -2.2}]}]}